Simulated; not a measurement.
{"formula": "C13H9IN2O6", "space_group": "P-1", "property": "effective masses", "method": {"name": "r²SCAN+rVV10 without spin–orbit coupling or phonons, as the bare bands' conductivity masses, averaged over each edge's carriers at 300 K", "program": "The DFT code and BoltzTraP2 26.3.1"}, "notes": ["A carrier's mass is the harmonic mean over directions.", "The distance to the next band is the least at one k-point, among the states within 0.1 eV of the edge.", "A density-of-states mass gives the effective density of states at 300 K, and can lie under the conductivity mass where a band isn't parabolic.", "Spin–orbit coupling on its heavy atoms can change the masses markedly.", "Values are capped at 50 mₑ. A heavier mass is only rough, and the interpolation's noise can make it far too light.", "Coordinates of k are in the reciprocal axes of the conventional cell.", "The remaining notes are on the crystal's structure and ground state.", "In a crystal of molecules, the gap in r²SCAN+rVV10 was typically 35 to 45% narrower than by G₀W₀ in our tests.", "With spin–orbit coupling a gap in r²SCAN+rVV10 is usually too narrow, so it needn't be nearer the real one than the gap without."], "structure": {"cell": {"a": 7.909, "b": 8.318, "c": 11.524, "alpha": 89.35, "beta": 74.42, "gamma": 63.98}, "sites": [["C", "2i", 0.0013, 0.4315, 0.2985], ["C", "2i", 0.0071, 0.4493, 0.8015], ["C", "2i", 0.018, 0.2287, 0.9878], ["C", "2i", 0.0493, 0.9859, 0.697], ["C", "2i", 0.1285, 0.1193, 0.5185], ["C", "2i", 0.1367, 0.8676, 0.2666], ["C", "2i", 0.1497, 0.6138, 0.008], ["C", "2i", 0.1591, 0.5022, 0.0988], ["C", "2i", 0.1779, 0.2927, 0.7964], ["C", "2i", 0.1846, 0.9806, 0.5891], ["C", "2i", 0.1841, 0.1827, 0.8892], ["C", "2i", 0.1843, 0.7305, 0.3392], ["C", "2i", 0.3659, 0.0146, 0.8858], ["H", "2i", 0.0226, 0.1438, 0.0598], ["H", "2i", 0.0895, 0.8759, 0.7514], ["H", "2i", 0.0895, 0.6413, 0.505], ["H", "2i", 0.2198, 0.1244, 0.4313], ["H", "2i", 0.244, 0.8595, 0.1826], ["H", "2i", 0.293, 0.3794, 0.0911], ["H", "2i", 0.3075, 0.2563, 0.7197], ["H", "2i", 0.3256, 0.6119, 0.3161], ["H", "2i", 0.3649, 0.1221, 0.2138], ["O", "2i", 0.1334, 0.5044, 0.6015], ["O", "2i", 0.142, 0.2761, 0.2776], ["O", "2i", 0.3068, 0.6461, 0.8152], ["O", "2i", 0.3728, 0.9112, 0.962], ["O", "2i", 0.4695, 0.4207, 0.9007], ["O", "2i", 0.4851, 0.0076, 0.2095], ["N", "2i", 0.0523, 0.7422, 0.4442], ["N", "2i", 0.3212, 0.5572, 0.9009], ["I", "2i", 0.467, 0.7668, 0.5242]], "relaxed_in": "r²SCAN+rVV10", "starting_structure": "a measured one from the Crystallography Open Database"}, "values": {"electron_mass_mₑ": 13, "electron_masses_by_direction_mₑ": {"along a": 4.6, "at 4° from the normal to the ac plane": "over 50", "at 3° from the normal to the ab plane": "over 50"}, "electron_density_of_states_mass_mₑ": 11, "effective_density_of_conduction_states_at_300_K_per_cm3": 8.8e+20, "conduction_bottom_at": "near k = (−0.02, 0.34, 0.32)", "distance_to_the_next_conduction_band_eV": 0.06, "hole_mass_mₑ": 4.6, "hole_masses_by_direction_mₑ": {"at 7° from [1−10]": 2.0, "at 4° from [110]": 7.2, "normal to the ab plane": "over 50"}, "hole_density_of_states_mass_mₑ": 6.9, "effective_density_of_valence_states_at_300_K_per_cm3": 4.5e+20, "valence_top_at": "zone-boundary point k = (0.5, 0.5, 0)", "distance_to_the_next_valence_band_eV": 0.17}, "ground_state": {"method": "r²SCAN+rVV10", "program": "dft", "energy_above_hull_meV_per_atom": 330, "magnetic_order": "none"}, "notes_on_the_results": {"notes": ["Electrons, whose edge lies at a point near k = (−0.02, 0.34, 0.32): 4.56 mₑ along a, 140 at 4° from the normal to the ac plane and 300 at 3° from the normal to the ab plane, with a harmonic mean of 13.1. Their density-of-states mass, with all bands and valleys, is 10.7 mₑ. At the edge's own wavevector, the next band lies 0.22 eV higher. Among the states within 0.1 eV of the edge, that vertical distance falls to about 0.06 eV.", "Holes, whose edge lies at the zone-boundary point k = (0.5, 0.5, 0): 1.98 mₑ at 7° from [1−10], 7.21 at 4° from [110] and 190 normal to the ab plane, with a harmonic mean of 4.63. Their density-of-states mass, with all bands and valleys, is 6.87 mₑ. At the edge's own wavevector, the next band lies 0.38 eV lower. Among the states within 0.1 eV of the edge, that vertical distance falls to about 0.17 eV."], "on_the_method": {"known_error": "We have no test on crystals of molecules or on bands as narrow as its electrons' and holes', whose masses depend strongly on the functional, and whose real carriers often hop as small polarons."}}, "run_times": {"this_property": ["r²SCAN+rVV10 single point with band energies, 6 runs (62 atoms, 18 k-points): from 7 s (bands at 1 k-point) to 2.3 min (bands at 320 k-points) on 16 vCPUs, summing to 6.8 min.", "BoltzTraP2, band interpolation and Boltzmann transport (62 atoms, 6 bands, 514 irreducible k-points): 4 s on 4 vCPUs (Intel Xeon).", "Together these used 1.8 vCPU-hours."]}}